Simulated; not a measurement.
{"formula": "Sc6Co2Au", "space_group": "Immm", "property": "electric field gradients and quadrupole couplings", "method": {"name": "r²SCAN", "program": "dft", "known_error": "These runs use the DFT code's usual PAW data, as the ground state did."}, "notes": ["The gradients are for atoms at rest. Vzz is the tensor's principal value of largest size. A coupling is the size of eQVzz/h, for the isotope's tabulated quadrupole moment Q (Stone, IAEA, INDC(NDS)-0833, 2021). A site's number counts its element's sites in the structure's order.", "Spin–orbit coupling is left out, which can move the gradients at and beside Au. In our tests it moved some heavy elements' by next to nothing, and Bi's in Bi₂Se₃ by over half.", "The gradients are those of the magnetic state, whose order, uneven filling of the orbitals or slight distortion can give a site a gradient or an asymmetry that the structure's symmetry forbids. Where it makes a site's atoms differ, the largest is given. An NQR line leaves out the hyperfine field of that order, which would split it.", "The remaining notes are on the crystal's structure and ground state.", "r²SCAN puts the magnetic metals Cr, Fe and Co too low in energy beside many of their compounds, so one that has been made can seem unstable, most of all where that element is among its competing phases."], "caution": "Some of these results are doubtful; see the notes after them.", "values": {"sites": {"Sc1": {"Vzz_1e21_V_per_m2": -1.4, "asymmetry": 0.79, "isotope": "45Sc", "quadrupole_coupling_size_MHz": 7.47, "highest_NQR_line_MHz": 1.49}, "Sc2": {"Vzz_1e21_V_per_m2": 3.33, "asymmetry": 0.51, "isotope": "45Sc", "quadrupole_coupling_size_MHz": 17.7, "highest_NQR_line_MHz": 3.69}, "Sc3": {"Vzz_1e21_V_per_m2": -3.52, "asymmetry": 0.46, "isotope": "45Sc", "quadrupole_coupling_size_MHz": 18.7, "highest_NQR_line_MHz": 3.93}, "Co1": {"Vzz_1e21_V_per_m2": 4.47, "asymmetry": 0.37, "isotope": "59Co", "quadrupole_coupling_size_MHz": 45.4, "highest_NQR_line_MHz": 9.59}, "Co2": {"Vzz_1e21_V_per_m2": 5.11, "asymmetry": 0.94, "isotope": "59Co", "quadrupole_coupling_size_MHz": 51.9, "highest_NQR_line_MHz": 10.1}, "Au1": {"Vzz_1e21_V_per_m2": 9.24, "asymmetry": 0.01, "Vzz_axis": "along c", "isotope": "197Au", "quadrupole_coupling_size_MHz": 122, "highest_NQR_line_MHz": 61.1}, "Au2": {"Vzz_1e21_V_per_m2": -5.81, "asymmetry": 0.14, "Vzz_axis": "along b", "isotope": "197Au", "quadrupole_coupling_size_MHz": 76.9, "highest_NQR_line_MHz": 38.6}}}, "structure": {"cell": {"a": 8.786, "b": 8.673, "c": 9.163}, "sites": [["Sc", "8l", 0, 0.1921, 0.1719], ["Sc", "8m", 0.3025, 0, 0.2442], ["Sc", "8n", 0.3159, 0.2801, 0], ["Co", "4e", 0.1581, 0, 0], ["Co", "4i", 0, 0, 0.3818], ["Au", "2b", 0, 0.5, 0.5], ["Au", "2d", 0.5, 0, 0.5]], "relaxed_in": "r²SCAN", "starting_structure": "a calculated one from the Alexandria database"}, "ground_state": {"method": "r²SCAN", "program": "dft", "energy_above_hull_meV_per_atom": 43, "magnetic_order": "antiferromagnetic"}, "notes_on_the_results": {"notes": ["By Löwdin's projections in the DFT code, Au1's d orbitals hold 9.53 electrons, and dxy + dx²−y² − (dxz + dyz)/2 − dz² is 0.00, with z along the axis of Vzz; Au2's d orbitals hold 9.54 electrons, and dxy + dx²−y² − (dxz + dyz)/2 − dz² is −0.01, with z along the axis of Vzz. These counts move charge from anions to cations, so they compare only between sites with like neighbours, and to about 0.03 electron. A positive imbalance makes Vzz more positive, but uneven p orbitals, which aren't counted, often outweigh it.", "The gradient at Au1 and Au2 is less sure than the known error says. Those of linear gold(I) were 11 to 38% too small, and those of square-planar gold(III) up to 1.9 mm/s off, most of all where the measured one is near zero.", "At Sc1, Sc2, Sc3, Co1 and Co2, a coarser mesh of k-points may change the gradient by up to a quarter, or by 0.04 × 10²¹ V/m² where it is small.", "Where the asymmetry is near 1, Vzz's sign and axis say little.", "The remaining notes are on the crystal's structure and ground state.", "DFT often gives a metal weak moments that the real one lacks, so this one's may not be real."]}, "run_times": {"this_property": ["r²SCAN single point with electric field gradients (36 atoms, 150 k-points, spin-polarised): 2.9 min on 16 vCPUs (Intel Xeon).", "r²SCAN single point with electric field gradients on a coarser k-mesh as a check (36 atoms, 96 k-points, spin-polarised): 2.9 min on 16 vCPUs (Intel Xeon).", "r²SCAN single point, 2 runs (36 atoms, 128 k-points, spin-polarised): 3.7 to 8.6 min each on 16 vCPUs (AMD EPYC).", "Together these used 4.8 vCPU-hours."]}}